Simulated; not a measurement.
{"formula": "Na2TlPuBr6", "space_group": "R3", "property": "relaxed structure and formation energy", "method": {"name": "r²SCAN+rVV10", "program": "dft", "known_error": "On compounds of Pa to Cm in our tests, with or without rVV10, it missed over 50 measured formation enthalpies by 0.07 to 0.08 eV per atom and 147 volumes by 2.2% on average."}, "notes": ["A learned potential took the relaxation's first steps, and DFT finished it. No distortion of lower symmetry was looked for, except any that an order of spins or orbitals brings, so the crystal may be unstable against one.", "The values with spin–orbit coupling rest on a further run, with no atom moved and the spins started along c. All the others leave it out. With Pa to Cm we haven't tested the coupling's effect on the formation energy against measurement, and it can differ much between functionals and between programs.", "The hull is built from a list of measured and predicted phases of these elements, in the same method. Most of those were relaxed by a learned potential and then loosely by DFT, which in a few left the potential's cell as it was.", "In our tests the cohesive energies of Th to Cm missed by up to 1 eV per atom.", "Without spin–orbit coupling, which lowers free atoms of Tl, Pb, Bi and Po, the cohesive energy is too high.", "The density takes Pu's mass number as 244.", "A label such as Na1 counts that element's sites, in the structure's order.", "The formation energy is relative to bcc Na, hcp Tl, distorted δ-Pu (not its usual form, antiferromagnetic in r²SCAN+rVV10, unlike the real metal) and solid Br₂.", "Our list of phases has no other structure of this formula, so none was compared.", "A partly filled 5f shell has several states in r²SCAN, and a calculation can end in one that is up to 0.1 eV per atom above the lowest, with another gap and another ranking of the magnetic orders.", "The moments on plutonium are the spins alone, without the orbital moment, which opposes the spin and is usually as large or larger. The real moments on plutonium, and their order, may be quite different, or they may vanish. With five 5f electrons plutonium's real moment is about 1 μB at most, and with six it is zero, so a larger spin here doesn't mean a larger real moment.", "Plutonium has no stable isotope, so this crystal is radioactive.", "With spin–orbit coupling a gap in r²SCAN+rVV10 is usually too narrow, so it needn't be nearer the real one than the gap without.", "r²SCAN+rVV10 can choose the wrong magnetic order, or give one to a crystal that really has none."], "caution": "Some of these results are doubtful; see the notes after them.", "values": {"formation_energy_eV_per_atom": -1.653, "energy_above_hull_meV_per_atom": 50, "cohesive_energy_eV_per_atom": 3.37, "band_gap_eV": 1.1, "gap_is_direct": true, "least_direct_gap_eV": 1.1, "density_g_per_cm3": 4.9, "volume_Å3_per_atom": 32.97, "magnetic_order": "ferromagnetic", "kind_of_order_is_decided_in_this_method": false, "net_moment_μB_per_formula_unit": 5.0, "formation_energy_with_spin_orbit_eV_per_atom": -1.623, "band_gap_with_spin_orbit_eV": 0.95, "dimensions_of_bonding": 3, "is_polar": true, "nearest_neighbours_Å": {"Pu–Br": 2.88, "Na–Br": 2.89, "Tl–Br": 3.2}, "neighbours": {"Na1": "6 Br (3 at 2.89 and 3 at 2.97 Å) [NaBr₆ octahedron, angles 82 to 97°]", "Na2": "6 Br (3 at 2.91 and 3 at 3.02 Å) [NaBr₆ octahedron, angles 78 to 99°]", "Tl": "6 Br (3 at 3.20 and 3 at 3.39 Å) [TlBr₆ octahedron, angles 77 to 109°]", "Pu": "6 Br (3 at 2.88 and 3 at 2.89 Å) [PuBr₆ octahedron, angles 83 to 97°]", "Br1": "1 Pu at 2.88 Å, 2 Na at 2.91 and 2.97 Å and 1 Tl at 3.39 Å", "Br2": "1 Pu at 2.89 Å, 2 Na at 2.89 and 3.02 Å and 1 Tl at 3.20 Å"}, "shortest_distances_of_other_pairs_Å": {"Na–Pu": 3.93}, "lowest_mixture_of_other_formulas": [{"formula": "NaBr", "space_group": "Fm-3m", "share_of_atoms": 0.4, "formation_energy_eV_per_atom": -1.8, "structure_is_from": "the Materials Project"}, {"formula": "Tl2PuBr5", "space_group": "Pnma", "share_of_atoms": 0.4, "formation_energy_eV_per_atom": -1.49, "structure_is_from": "Alexandria"}, {"formula": "PuBr3", "space_group": "C2/m", "share_of_atoms": 0.2, "formation_energy_eV_per_atom": -1.936, "structure_is_from": "the Materials Project"}], "energy_above_that_mixture_meV_per_atom": 50}, "structure": {"cell": {"a": 7.488, "c": 20.366}, "sites": [["Na", "3a", 0, 0, 0], ["Na", "3a", 0, 0, 0.4843], ["Tl", "3a", 0, 0, 0.1979], ["Pu", "3a", 0, 0, 0.6773], ["Br", "9b", -0.0032, 0.3397, 0.4158], ["Br", "9b", 0.0141, 0.6063, 0.2523]], "relaxed_in": "r²SCAN+rVV10", "before_relaxation": {"source": "a calculated one from the Alexandria database", "space_group": "R3", "cell": {"a": 7.618, "c": 21.144}, "sites": [["Na", "3a", 0, 0, 0], ["Na", "3a", 0, 0, 0.4865], ["Tl", "3a", 0, 0, 0.1952], ["Pu", "3a", 0, 0, 0.6789], ["Br", "9b", 0.0044, 0.3481, 0.4171], ["Br", "9b", 0.0231, 0.6201, 0.2568]]}}, "notes_on_the_results": {"notes": ["Through its 6 Br, Na1 shares a face with 1 Tl, edges with 3 Pu, and corners with 6 Na (Na–Br–Na 129 to 150°) and 3 Tl. Through its 6 Br, Na2 shares a face with 1 Pu, edges with 3 Tl, and corners with 6 Na (Na–Br–Na 129 to 150°) and 3 Pu. Through its 6 Br, Tl shares a face with 1 Na, edges with 3 Na, and corners with 3 Na and 6 Pu. Through its 6 Br, Pu shares a face with 1 Na, edges with 3 Na, and corners with 3 Na and 6 Tl.", "The magnetic order is undecided, since the lowest states are too close to rank with confidence.", "A distortion to a lower symmetry strains the crystal by up to 0.3% and shifts atoms by up to 0.04 Å, which is averaged out in the structure that is given. Before that averaging, Pu has 6 Br (4 at 2.88 and 2 at 2.90 Å).", "The band gap is direct, at the zone-boundary point k = (0, 0.5, 1). Both edges of the gap belong to the majority spin. r²SCAN puts the filled 5f levels of plutonium too high and the empty ones too low, so the real gap may be much wider than r²SCAN's, as it was by 1.5 to 2 eV in our tests of three dioxides. Here k is in the reciprocal axes of the conventional cell."]}, "run_times": {"relaxation_and_ground_state": ["The learned potential PET-OMat, first guess at the structure, which DFT may not use (10 atoms): 8 s on 4 vCPUs (Intel Xeon).", "r²SCAN+rVV10 single point, 2 runs (10 atoms, spin-polarised): 93 s (4×4×4 k-mesh, light settings) and 2.1 min (3×3×3 k-mesh) on 4 vCPUs (Intel Xeon).", "r²SCAN+rVV10 single point, 7 runs (spin-polarised): from 35 s (20 atoms, 32 k-points, light settings) to 9.2 min (40 atoms, 16 k-points, light settings) on 16 vCPUs, summing to 27 min.", "r²SCAN+rVV10 relaxation, 4 runs (spin-polarised): from 58 s (10 atoms, 5×5×5 k-mesh, 2 steps) to 20 min (20 atoms, 18 k-points, 8 steps) on 16 vCPUs, summing to 46 min.", "r²SCAN+rVV10 relaxation (20 atoms, 75 k-points, spin-polarised, 2 steps): 5.8 min on 32 vCPUs (Intel Xeon).", "r²SCAN+rVV10 relaxation, with its SCF unconverged, 2 runs (20 atoms, spin-polarised): 6.6 min (18 k-points) and 11 min (75 k-points) on 16 vCPUs (Intel Xeon).", "r²SCAN+rVV10 single point with band energies, 3 runs (10 atoms, spin-polarised): from 3.8 min (3×3×3 k-mesh, bands at 20 k-points) to 5.8 min (5×5×5 k-mesh, bands at 127 k-points) on 16 vCPUs (Intel Xeon), summing to 14 min.", "r²SCAN+rVV10+SOC single point with band energies, 2 runs (10 atoms, 3×3×3 k-mesh): 5.3 min (bands at 20 k-points) and 16 min (with a search for the band edges over many further k-points) on 16 vCPUs (Intel Xeon).", "Together these used 37 vCPU-hours."]}}